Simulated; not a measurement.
{"formula": "Na3SbO3", "space_group": "I-43m", "property": "point defect", "of": {"defect": "Na on Sb's site"}, "method": {"name": "r²SCAN supercell at one k-point, searched from several starting structures in PBEsol, corrected for its size, and set against HSE06's band edges", "program": "VASP 6.6.1, with our DFT code for the band edges and the permittivity, and pydefect 0.10.1 for the correction"}, "notes": ["The remaining notes are on the crystal's structure and ground state.", "The gap in r²SCAN is typically 20 to 30% too narrow, by our tests."], "caution": "Some of these results are doubtful; see the notes after them.", "values": {"host_band_gap_eV": 4.08, "stable_charges": [0, -1, -2], "further_charges_may_be_stable": true, "transition_levels": [{"charges": "0/-1", "above_valence_band_eV": 1.3, "below_conduction_band_eV": 2.78}, {"charges": "-1/-2", "above_valence_band_eV": 2.19, "below_conduction_band_eV": 1.89}], "formation_energy_with_fermi_level_at_valence_band_top_eV": {"0": 3.54, "-1": 4.84, "-2": 7.03}, "formation_energy_with_fermi_level_in_mid_gap_eV": 2.79, "growth_for_these_energies": {"favours_the_defect": "most", "chemical_potentials_from_elements_at_0_K_eV": {"Na": -0.62, "Sb": -1.56}, "in_equilibrium_with": ["solid Na₂O from the Materials Project", "solid Na₅SbO₅ (structure by analogy)"]}, "opposite_growth": {"chemical_potentials_from_elements_at_0_K_eV": {"Na": -1.25, "Sb": 0.0}, "in_equilibrium_with": ["elemental Sb", "solid Na₃SbO₄ from the Materials Project"], "adds_to_formation_energy_eV": 2.19}, "unpaired_electrons": {"0": 2, "-1": 1, "-2": 0}, "capture_of_a_carrier": {"charge_before": -2, "captures": "hole", "zero_phonon_line_eV": 2.19, "relaxation_energy_eV": 0.58, "mean_phonon_energy_meV": 38, "huang_rhys_factor": 15.0, "classical_barrier_to_nonradiative_capture_eV": 1.13, "emission_peak_if_radiative_eV": 1.61, "emission_width_at_300_K_eV": 0.44}}, "structure": {"cell": {"a": 9.465}, "sites": [["Na", "24g", 0.1216, 0.1216, 0.3972], ["Sb", "8c", 0.3547, 0.3547, 0.3547], ["O", "24g", 0.1304, 0.1304, 0.6486]], "relaxed_in": "r²SCAN", "starting_structure": "a calculated one from the Materials Project"}, "ground_state": {"method": "r²SCAN", "program": "our DFT code", "energy_above_hull_meV_per_atom": 0, "magnetic_order": "none"}, "notes_on_the_results": {"notes": ["Charges from +2 to −2 were calculated, in a supercell of 56 atoms whose images lie 9.5 Å apart. There, at one mean-value k-point, away from Γ, VASP relaxed 17 defect structures with PBEsol, and then, with r²SCAN, the best at each charge that the defect held. A relaxation stops, often at its first step in the second functional, once it is predicted to gain under 4 meV more in the first or 8 meV in the second, and that gain is counted. One that runs out of steps may have up to 50 meV left. The size correction (after Kumagai and Oba) uses a static permittivity of 6.5.", "Aligned by the mean electrostatic potential, HSE06's valence-band top lies 0.44 eV below r²SCAN's, and its conduction-band bottom 0.24 eV above r²SCAN's, whose gap is 3.40 eV with the supercell's settings. These values leave out spin–orbit coupling, which narrows the ground state's gap by 0.05 eV. Unless it is said below, a deep level stays put while those edges move, so its depth changes by that edge's shift.", "At a charge of −2, it has 3 O at 2.22 Å, where Sb had 3 O at 1.96 Å. At a charge of −1, with one unpaired electron and 95% of the atoms' spin on three O, it has 3 O at 2.22 Å, where Sb had 3 O at 1.96 Å. At a charge of 0, with two unpaired electrons and 95% of the atoms' spin on three O, it has 3 O at 2.27 Å, where Sb had 3 O at 1.96 Å, and lies 0.5 Å off the site. At a charge of +1, with one unpaired electron and 95% of the atoms' spin on three O, it has 3 O at 2.20 Å, where Sb had 3 O at 1.96 Å, and lies 0.8 Å off the site, and 2 O atoms have moved 0.8 Å towards the defect's site, and two O have formed a bond of 1.44 Å.", "At a charge of −2 the defect can capture a hole from the valence-band top, which frees 2.19 eV. The atoms then move, by 1.3 amu^½ Å in mass-weighted distance, and give 0.58 eV to phonons, so the emission peaks at 1.61 eV. Of that relaxation, 0.34 eV is the correction for the cell's size, mostly for the ions' polarisation beyond it. The motion and its forces are only those within the cell. By the forces that set off that motion, the phonons' mean energy is 38 meV, and so the Huang–Rhys factor is 15. That makes the band 0.35 eV wide at half its height in the cold, and 0.44 eV at 300 K. The two states' parabolas cross 1.1 eV up, which is the classical barrier to capture without light. Any error in HSE06's gap passes into these energies. Stiff modes rule the phonons' mean energy, so the Huang–Rhys factor is a lower bound. The hole is taken from its band's edge, though by this method it first traps itself in this crystal, by 0.45 eV, which would lower the zero-phonon line by as much. In our tests in GaN, this method's emission peaks were 0.15 to 0.9 eV too low.", "At a charge of +1, but for the move of the valence-band top to HSE06's, holes are bound hardly more deeply than in the perfect crystal, if at all, and may lie on the host. So that charge isn't counted. Whether a charge more positive than 0 is stable isn't known, since that turns on an energy that this method can't give.", "These numbers aren't settled, and are only for information. With the Fermi level at the valence-band top, the formation energy came out at 4.36 eV at a charge of +2 and 3.03 eV at +1. Counted from the valence-band top, the runs put the level (+1/0) at 0.51 eV.", "O₂ is taken as no richer than at 1000 K and 1 bar, and all else is at 0 K. With the Fermi level less than 0.57 eV below the conduction-band bottom its energy is below zero, so it would form until it had pushed the Fermi level back. The supercell's shape and volume were held, and the strain around this Na reaches its images, so the formation energies may be too high or too low.", "The size correction reaches 1.9 eV, so the energy at a charge of −2 is less sure. Each charge's spin was chosen at a k-point that splits degenerate levels, and in PBEsol unless another came close there, so a higher one may be the true one. Only the nearest neighbours are listed, so longer bonds may be left out. HSE06 often makes so wide a gap too narrow, by a few tenths of an eV or, in the widest, by over 2 eV, so levels may lie further from one edge or both than is given, and one just inside the true gap may be missed. The edges' error also passes into the formation energies of charged states, and of those with a shallow or localised carrier."], "on_the_method": {"known_error": "This sort of defect wasn't checked systematically, but donors' levels deeper than 0.1 eV were 0.4 eV from measured ones on average, and anion vacancies' 0.6 eV; formation energies were 0.5 eV off for Schottky and Frenkel pairs, nearly all in halides, and a like calculation of neutral oxygen vacancies was 0.8 eV off."}}, "run_times": {"this_property": ["Our DFT code, HSE06 single point with band energies (28 atoms, 3×3×3 k-mesh, bands at 2 k-points): 69 s on 16 vCPUs (AMD EPYC).", "Our DFT code, r²SCAN single point with band energies (28 atoms, 4×4×4 k-mesh, bands at 4 k-points): 17 s on 4 vCPUs (AMD EPYC).", "Our DFT code, r²SCAN DFPT Γ-point phonons, permittivity and Born charges with their ground state (28 atoms, 3×3×3 k-mesh, further k-points of its own for the field's response): 50 s on 16 vCPUs (AMD EPYC).", "pydefect, finite-size charge corrections, 18 runs: 2 to 3 s each on 4 vCPUs, summing to 42 s.", "Its runs, timed or not, include those on the perfect crystal, and any on an element, but not those behind its hull of competing phases."]}}